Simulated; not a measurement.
{"formula": "HoPtSn", "space_group": "P-62m", "property": "thermal expansion", "method": {"name": "the quasi-harmonic approximation to first order (Grüneisen's relation), by finite displacements in r²SCAN", "program": "Our DFT code for the forces and stresses, with our own scripts for the phonons and their sums", "known_error": "In our test of r²SCAN on 24 metals, mostly elements, the mean coefficient near 300 K was typically 10% from the measured one, and nine in ten were within 27%, while along an axis r²SCAN and PBEsol differed by up to 7 × 10⁻⁶/K in seven metals, and by 17 in a layered one."}, "notes": ["The phonons are frozen waves at 2 special wavevectors, in supercells of up to 18 atoms, with the crystal pulled and pushed by up to 0.8%.", "The modes and the stiffness are kept as at 0 K, so above 300 K a real crystal's coefficient usually rises further than these do.", "The full quasi-harmonic approximation, which lets the crystal soften as it swells, is no surer than the first order. Here the full approximation takes each frequency as a straight line in the strain. In our test on seven cubic crystals, a fifth to a third of its rise over the first-order value came from that simplification.", "In our test, a finer set of wavevectors typically moved the Grüneisen parameter of a group of modes by under 0.1, but by up to 0.4, and its mean frequency by up to 6%.", "The listed modes are at the volume of 0 K, and their Grüneisen parameters are for pressure from all sides. A single mode's is less sure than a group's, above all at a low frequency.", "In a metal the axes are much less sure than their mean.", "Left out are defects, melting and other changes of phase, and any anharmonicity beyond the modes' shift with strain.", "A mean coefficient is over the directions, and at one temperature unless a range is named. The bulk moduli are Reuss's bound. Those at 0 and 300 K are the static lattice's at those temperatures' volumes, so they have only the softening that comes from swelling. The modes are grouped by frequency, and their Grüneisen parameters are weighted by heat capacity. Those, the thermal pressures and any compliances are at the volume of 0 K with zero-point motion, and the mean coefficient is the thermal pressure over three times the modulus there.", "Our tests of these vibrations against measurement had no crystal with a partly filled 4f shell in the core.", "The values leave out spin–orbit coupling.", "The remaining notes are on the crystal's structure and ground state.", "Ho is calculated as trivalent, with its 4f electrons held in the core, so their moment and levels are left out. Its PAW file is pslibrary's, regenerated with an added f projector that was set by agreement with VASP.", "The ground state's values with spin–orbit coupling are our DFT code's without it, plus the changes that VASP finds in r²SCAN, since our DFT code can't add it with our PAW files that hold 4f electrons in the core."], "caution": "The crystal's structure or ground state is in some doubt; see the notes after the results.", "values": {"mean_linear_expansion_at_300_K_1e-6_per_K": 10.9, "expansion_by_axis_at_300_K_1e-6_per_K": {"a": 10.0, "b": 10.0, "c": 12.6}, "thermal_pressure_by_axis_at_300_K_MPa_per_K": {"a": 4.0, "b": 4.0, "c": 3.9}, "compliances_at_0_K_per_TPa": {"S11 + S12": 5.5, "S13": -3.01, "S33": 9.3}, "mean_linear_expansion_by_temperature_1e-6_per_K": {"100 K": 8.9, "200 K": 10.5, "300 K": 10.9, "400 K": 11.0, "500 K": 11.1, "700 K": 11.2, "1000 K": 11.3, "1300 K": 11.4}, "mean_linear_expansion_from_300_to_1000_K_1e-6_per_K": 11.2, "fully_quasi_harmonic_expansion_at_300_K_1e-6_per_K": 11.7, "electrons_part_of_expansion_1e-6_per_K": 0.1, "mean_gruneisen_parameter_at_300_K": 2.07, "mean_frequency_by_third_of_the_modes_cm-1": {"lowest": 70, "middle": 101, "highest": 156}, "gruneisen_parameter_by_third_of_the_modes": {"lowest": 1.8, "middle": 2.4, "highest": 2.1}, "part_of_mean_expansion_by_third_of_the_modes_1e-6_per_K": {"lowest": 3.2, "middle": 4.1, "highest": 3.5}, "thermal_pressure_at_300_K_MPa_per_K": 3.9, "zero_point_swelling_percent_of_volume": 0.27, "volume_at_300_K_Å3_per_atom": 21.53, "density_at_300_K_g_per_cm3": 12.31, "static_bulk_modulus_GPa": 122, "bulk_modulus_at_0_K_GPa": 121, "bulk_modulus_at_300_K_GPa": 117, "heat_capacity_at_constant_pressure_at_300_K_J_per_K_mol_atoms": 25.0, "specific_heat_at_300_K_J_per_g_K": 0.157, "electrons_part_of_heat_capacity_J_per_K_mol_atoms": 0.2, "calculated_wavevectors": [{"at": "M", "percent_of_zone": 50.0, "modes_as_cm-1_and_gruneisen_parameter": [[53, 1.9], [53, 1.7], [54, 1.6], [56, 2.2], [75, 2.3], [76, 2.4], [80, 2.2], [88, 2.2], [89, 2.1], [90, 2.4], [92, 3.1], [93, 2.5], [94, 2.0], [100, 2.2], [100, 2.5], [103, 2.4], [114, 2.0], [118, 2.1], [135, 1.8], [141, 2.1], [142, 1.8], [151, 2.0], [151, 2.0], [161, 2.3], [167, 2.2], [170, 2.09], [171, 2.07]]}, {"at": "L", "percent_of_zone": 50.0, "modes_as_cm-1_and_gruneisen_parameter": [[42, -0.7], [50, 0.3], [72, 2.4], [73, 1.3], [77, 1.9], [80, 1.6], [80, 2.9], [83, 1.7], [87, 2.2], [88, 2.4], [89, 2.4], [90, 2.8], [97, 2.6], [98, 1.9], [100, 2.4], [109, 2.7], [114, 2.4], [119, 2.1], [141, 2.1], [147, 2.3], [149, 2.3], [153, 2.1], [159, 2.0], [163, 1.9], [163, 1.9], [167, 1.9], [184, 2.32]]}]}, "measured": ["Measured: volume 21.00 Å³/atom (diffraction)."], "structure": {"cell": {"a": 7.451, "c": 3.988}, "sites": [["Ho", "3f", 0.4052, 0, 0], ["Pt", "1a", 0, 0, 0], ["Pt", "2d", "1/3", "2/3", 0.5], ["Sn", "3g", 0.7407, 0, 0.5]], "relaxed_in": "r²SCAN", "starting_structure": "a measured one from the Crystallography Open Database"}, "ground_state": {"method": "r²SCAN", "program": "our DFT code", "energy_above_hull_meV_per_atom": 0, "magnetic_order_without_4f_moments": "none"}, "notes_on_the_results": {"notes": ["The wavevectors were chosen by the learned potential PET-OMat, which gives 12.5 × 10⁻⁶/K for the mean coefficient at 300 K, on a structure that the potential relaxed and DFT didn't. In our tests such a set typically missed a denser one's mean coefficient by 1%, and one time in ten by 4%, and an axis by three times as much.", "Modes with a negative Grüneisen parameter cancel under 1% of what the rest adds to the mean coefficient.", "In DFT the crystal has no imaginary mode at the wavevectors that were calculated for these numbers, near the volume that zero-point motion gives it. The electrons are smeared by 0.25 eV, which can hide an instability that comes from states near the Fermi level. The crystal is stable throughout the zone in the learned potential PET-OMat, on a structure that the potential relaxed and DFT didn't.", "The expansion and the heat capacity lack the part of the 4f electrons that are held in the core.", "A separate calculation of its harmonic spectrum, by frozen waves, found no imaginary mode at its own wavevectors.", "The remaining notes are on the crystal's structure and ground state.", "Learned potentials relaxed some other structures of this formula and put them higher, and DFT didn't calculate them, so one may still be lower."]}, "run_times": {"this_property": ["The learned potential PET-OMat, relaxation, and quasi-harmonic phonons in supercells (9-atom unit cell): 54 s on 4 vCPUs (Intel Xeon).", "Our DFT code, r²SCAN single point, 14 runs (9 atoms, 396 k-points): 31 to 54 s each on 4 vCPUs (Intel Xeon), summing to 8.8 min.", "Our DFT code, r²SCAN single point, 68 runs (18 atoms): from 20 s (72 k-points) to 52 s (80 k-points) on 16 vCPUs (Intel Xeon), summing to 36 min.", "Together these used 10 vCPU-hours."]}}